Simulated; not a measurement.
{"formula": "Y8C3OSe3", "space_group": "R-3m", "property": "Bader charges", "method": {"name": "r²SCAN, with Bader's analysis of the density", "program": "our DFT code", "known_error": "In our tests on over 100 crystals, our DFT code's and VASP's mean charges of an element differed by 0.01 e in the median, and by about 0.3 e at most, in perchlorates, where our DFT code's match a calculation with all the electrons."}, "notes": ["Sites are numbered by element in the order of the structure's list, and are given only where an element's atoms differ by 0.05 e or more.", "A Bader charge is not an oxidation state: in a salt it's usually smaller, and in an alloy it also counts how the atoms share the space.", "Our own script averages the atoms' charges, and gives any maximum of the density on a bond between two like atoms of a non-metal or metalloid to those atoms.", "Electrons between the atoms, as in an electride, count as an atom's unless the density has a maximum there."], "structure": {"cell": {"a": 7.426, "c": 19.397}, "sites": [["Y", "6c", 0, 0, 0.2348], ["Y", "18h", 0.1617, 0.8383, 0.0977], ["C", "9d", 0.5, 0, 0.5], ["O", "3b", 0, 0, 0.5], ["Se", "9e", 0.5, 0, 0]], "relaxed_in": "r²SCAN", "starting_structure": "a calculated one from the Alexandria database"}, "values": {"mean_charges_e": {"Y": 1.7, "C": -2.5, "O": -1.55, "Se": -1.52}, "charges_of_unlike_sites_e": {"Y1": 1.8, "Y2": 1.67}, "mean_basin_volumes_Å3": {"Y": 16.5, "C": 22.9, "O": 16.5, "Se": 30.4}}, "ground_state": {"method": "r²SCAN", "program": "our DFT code", "energy_above_hull_meV_per_atom": 50, "magnetic_order": "none"}, "run_times": {"this_property": ["Our DFT code, r²SCAN single point with Bader charges (15 atoms, 7×7×7 k-mesh): 18 s on 16 vCPUs (AMD EPYC)."]}}